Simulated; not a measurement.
{"formula": "AgAs2O6", "space_group": "C2/c", "property": "refractive index and optical absorption", "method": {"name": "r²SCAN by independent particles, moved to HSE06's gap, without excitons, local fields, phonons or spin–orbit coupling", "program": "dft", "known_error": "We have no test on magnets, and in our tests on 54 other crystals with direct gaps over 1.2 eV, it missed the refractive index measured below the gap by 3% on average."}, "notes": ["The onsets share the error of HSE06's gap. We have no test on such magnets, and in our tests on 44 magnetic insulators of 3d metals HSE06 missed the measured gap by 0.7 eV on average.", "The remaining notes are on the crystal's structure and ground state.", "r²SCAN can choose the wrong magnetic order, or give one to a crystal that really has none."], "caution": "Some of these results are doubtful; see the notes after them.", "values": {"refractive_index_at_long_wavelengths": 2.05, "electronic_permittivity": 4.2, "refractive_index_at_589_nm": 2.67, "refractive_index_at_589_nm_by_polarisation": {"along b": 2.55, "at 4° from c": 2.62, "nearly perpendicular to the bc plane": 2.84}, "birefringence_at_long_wavelengths": 0.109, "birefringence_at_589_nm": 0.29, "abbe_number": null, "onset_of_direct_absorption_at_1_per_μm_eV": 1.97, "onset_above_band_gap_eV": 0.09, "onset_of_direct_absorption_at_10_per_μm_eV": 2.11, "direct_absorption_at_589_nm_per_μm": 9.9, "efficiency_of_an_ideal_solar_cell_0.5_μm_thick_by_direct_absorption_percent": 21.9}, "structure": {"cell": {"a": 11.279, "b": 9.095, "c": 5.293, "beta": 109.81}, "sites": [["Ag", "4e", 0, 0.1248, 0.25], ["As", "8f", 0.2298, 0.4015, 0.241], ["O", "8f", 0.113, 0.0833, 0.6537], ["O", "8f", 0.1625, 0.497, 0.4467], ["O", "8f", 0.1704, 0.2352, 0.1939]], "relaxed_in": "r²SCAN", "starting_structure": "a calculated one from the Alexandria database"}, "ground_state": {"method": "r²SCAN", "program": "dft", "energy_above_hull_meV_per_atom": 84, "magnetic_order": "antiferromagnetic"}, "notes_on_the_results": {"notes": ["Every transition is moved up by 1.37 eV, which makes the least direct gap 1.96 eV, as in HSE06. The band gap in HSE06 is 1.88 eV, and without phonons nothing is absorbed between the two.", "The transition across r²SCAN's least direct gap is forbidden or nearly so: its Kane energy 2|p|²/m is under 0.01 eV. No transition at that point up to 3.0 eV higher has a mean Kane energy of 1 eV.", "The polarisations' onsets lie close together: their spread, from where one reaches 1 per μm to where all do, is 0.05 eV.", "Up to 9 eV, the mean ε₂, smoothed by 0.1 eV, has peaks of 3.8 at 2.4 eV, 1.5 at 4.2 eV, 1.5 at 5.1 eV and 2.3 at 7.2 eV.", "Light of 589 nm lies above the direct gap, so the index there is the real part of a complex one, which we haven't tested and which can change fast with the wavelength. The mean index doesn't rise from 656 nm to 486, where it is 2.40 and 1.87, so it has no Abbe number.", "Sunlight (AM1.5G) offers 17.5 mA/cm² above the band gap of 1.88 eV, of which a film 500 nm thick on a mirror, with no reflection at its front, absorbs 15.1 by direct transitions. With only the radiative loss of a perfect absorber with that gap, a film's efficiency would be 21.9%. That is as uncertain as the absorption near the edge.", "The shift exceeds the gap that it corrects, so the strength of the absorption near the edge is uncertain. Where that absorption is strong, the index is uncertain too, even at long wavelengths. In a magnet one shift for all transitions is crude, and those within an ion's own shell, which colour many such crystals, are missing.", "The remaining notes are on the crystal's structure and ground state.", "Started from a learned potential's guess instead, DFT relaxes the crystal into another form, with space group C2/c and 14.12 Å³ per atom, which is 9 meV per atom lower.", "The crystal lies 84 meV per atom above another structure of this formula, one from our own calculations in space group C2/c too but with its atoms arranged differently.", "Without a U, the gap in r²SCAN of a compound with moments on an open d shell can be several times too narrow."]}, "run_times": {"this_property": ["HSE06 single point with band energies (36 atoms, 16 k-points, bands at 8 k-points, spin-polarised): 70 s on 32 vCPUs (AMD EPYC).", "r²SCAN single point with independent-particle optics (36 atoms, 192 k-points, 96-point k-mesh for the optics, 279 bands, k·p interpolation between the k-points, spin-polarised): 2.9 min on 16 vCPUs (AMD EPYC).", "r²SCAN single point with independent-particle optics (36 atoms, 192 k-points, 1 k-point for the optics, 46 empty bands, spin-polarised): 86 s on 16 vCPUs (AMD EPYC).", "Together these used 1.8 vCPU-hours."]}}